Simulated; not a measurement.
{"formula": "Sr2ZnCoO2Se2", "space_group": "P3m1", "property": "lattice thermal conductivity", "of": {"temperature_K": 300}, "method": {"name": "the phonons' Boltzmann equation with three-phonon, four-phonon and isotope scattering but none by spins, and wave-like tunnelling between branches, on forces from r²SCAN", "program": "The DFT code, phono3py 4.13 and FourPhonon 1.3, with our own scripts for the force constants", "known_error": "In our test of r²SCAN near 300 K on 44 crystals that are bonded in three dimensions, it lay typically 13% above single crystals' measured values and 50% above polycrystals', and one in ten was off by a factor of 2. None of those was a metal or a magnet, or held hydrogen."}, "notes": ["The crystal is taken as perfectly ordered, and any mixing of its elements on one kind of site, as in a solid solution, would usually lower the conductivity, and greatly if their masses differ widely.", "The conductivity is a mean over directions, for the perfect lattice as it is at 0 K, whether or not that survives to this temperature.", "The force constants were fitted to the forces in 44 randomly displaced supercells, with Born charges found by perturbation theory with PBEsol+U, on the crystal as relaxed in that, with a U of 3.32 eV on Co.", "The strongest bonds set the cubic forces' share, which says little of a loosely held atom.", "The carriers' medians are weighted by the heat that each mode carries, and that of the free path needn't be the product of the other two. These medians follow whichever modes still carry the heat, so more scattering can raise them.", "The carriers' speed along a direction is only its part that way, and the figures that name no direction are of the mean.", "Branches are counted from the lowest at each wavevector.", "The phonons' mesh has 1,445 wavevectors, and a listed mode's share of the heat is that of all its equivalent wavevectors together. The modes nearest Γ also stand for the longer waves that the mesh misses, so their shares, and those of the lowest frequencies, depend on the mesh.", "Tunnelling between branches is in the conductivity, and is left out of the shares of the heat and of the medians.", "The grains' walls are taken to scatter every phonon. The values by axis within one grain include tunnelling.", "An element's sites are numbered in the order in which the structure lists them.", "The heat capacity and the diffusivity too are the vibrations' alone.", "Wavevectors q are in the reciprocal axes of the conventional cell.", "The remaining notes are on the crystal's structure and ground state.", "r²SCAN can choose the wrong magnetic order, or give one to a crystal that really has none.", "r²SCAN puts the magnetic metals Cr, Fe and Co too low in energy beside many of their compounds, so this crystal's energy above the hull may be too high."], "caution": "The crystal's structure or ground state is in some doubt; see the notes after the results.", "structure": {"cell": {"a": 4.018, "c": 11.644}, "sites": [["Sr", "1a", 0, 0, 0], ["Sr", "1b", "1/3", "2/3", 0.4921], ["Zn", "1c", "2/3", "1/3", 0.7158], ["Co", "1c", "2/3", "1/3", 0.2189], ["O", "1c", "2/3", "1/3", 0.0601], ["O", "1c", "2/3", "1/3", 0.5542], ["Se", "1a", 0, 0, 0.2899], ["Se", "1b", "1/3", "2/3", 0.7971]], "relaxed_in": "r²SCAN", "starting_structure": "a calculated one from the Open Quantum Materials Database"}, "values": {"conductivity_W_per_m_K": 5.4, "conductivity_by_axis_W_per_m_K": {"a": 6.6, "b": 6.6, "c": 3.1}, "isotopically_pure_conductivity_W_per_m_K": 5.5, "conductivity_in_100_nm_grains_W_per_m_K": 4.0, "conductivity_by_axis_within_one_100_nm_grain_W_per_m_K": {"a": 4.9, "b": 4.9, "c": 2.1}, "frequency_below_which_heat_is_carried_in_100_nm_grains_cm-1": {"50%": 78, "90%": 146}, "percent_of_heat_by_the_lowest_three_branches_in_100_nm_grains": 42, "lattice_thermal_diffusivity_mm2_per_s": 3.0, "isochoric_heat_capacity_MJ_per_m3_K": 1.84, "heat_carriers": {"median_free_path_nm": 20, "median_speed_km_per_s": 2.0, "median_lifetime_ps": 9.7, "percent_of_heat_capacity_that_carries_half_the_heat": 3.5}, "heat_carriers_along_the_best_direction": {"median_speed_km_per_s": 1.5, "median_lifetime_ps": 9.0, "percent_of_heat_capacity_that_carries_half_the_heat": 2.6}, "heat_carriers_along_the_worst_direction": {"median_speed_km_per_s": 1.8, "median_lifetime_ps": 13, "percent_of_heat_capacity_that_carries_half_the_heat": 0.62}, "frequency_below_which_heat_is_carried_cm-1": {"50%": 65, "90%": 136}, "percent_of_heat_by_frequency_cm-1": {"0 to 20": 9, "20 to 40": 19, "40 to 60": 17, "60 to 80": 16, "80 to 100": 13, "100 to 120": 10, "120 to 140": 6, "140 to 160": 4, "160 to 180": 1, "over 180": 4}, "percent_of_heat_by_branch": {"1": 19, "2": 16, "3": 17, "4": 9, "5": 8, "6": 4, "7 to 24": 26}, "modes_that_carry_the_most_heat": [{"branch": 3, "at": "q = (1/17, 0, 0)", "equivalent_wavevectors": 6, "frequency_cm-1": 26, "speed_km_per_s": 4.6, "lifetime_ps": 57, "percent_of_heat": 4.2}, {"branch": 1, "at": "q = (1/17, 0, 0)", "equivalent_wavevectors": 6, "frequency_cm-1": 14, "speed_km_per_s": 2.4, "lifetime_ps": 200, "percent_of_heat": 4.1}, {"branch": 3, "at": "q = (1/17, 1/17, 0)", "equivalent_wavevectors": 6, "frequency_cm-1": 45, "speed_km_per_s": 4.3, "lifetime_ps": 28, "percent_of_heat": 1.4}, {"branch": 3, "at": "q = (1/17, 1/17, 1/5)", "equivalent_wavevectors": 12, "frequency_cm-1": 52, "speed_km_per_s": 4.2, "lifetime_ps": 14, "percent_of_heat": 1.3}, {"branch": 2, "at": "q = (1/17, 0, 0)", "equivalent_wavevectors": 6, "frequency_cm-1": 15, "speed_km_per_s": 2.6, "lifetime_ps": 54, "percent_of_heat": 1.2}, {"branch": 1, "at": "q = (0, 1/17, 1/5)", "equivalent_wavevectors": 6, "frequency_cm-1": 19, "speed_km_per_s": 2.4, "lifetime_ps": 67, "percent_of_heat": 1.2}, {"branch": 3, "at": "q = (1/17, 0, 1/5)", "equivalent_wavevectors": 6, "frequency_cm-1": 36, "speed_km_per_s": 4.4, "lifetime_ps": 18, "percent_of_heat": 1.1}, {"branch": 3, "at": "q = (0, 1/17, 1/5)", "equivalent_wavevectors": 6, "frequency_cm-1": 36, "speed_km_per_s": 4.5, "lifetime_ps": 18, "percent_of_heat": 1.1}], "heat_capacity_weighted_anharmonic_linewidth_percent_of_frequency": 1.2, "cubic_forces_at_classical_thermal_displacements_percent_of_harmonic": 21, "four_phonon_percent_of_heat_carrying_phonons_scattering": 10, "tunnelling_percent_of_conductivity": 1}, "ground_state": {"method": "r²SCAN", "program": "dft", "energy_above_hull_meV_per_atom": 15, "magnetic_order": "antiferromagnetic"}, "notes_on_the_results": {"notes": ["The forces are those of the antiferromagnetic state that was calculated, at 0 K. Its spins then have less symmetry than the crystal, so the fit averages the force constants over their domains, and misses the harmonic forces by 1.5%. Heat that the spins carry is left out, and so is their scattering of phonons. That scattering would lower the lattice's part, above all where the spins are disordered. In our test at 300 K, MnF₂, MnO and MnTe, and NiO and Fe₂O₃ with a U, came out at 0.7 to 1.4 times their measured conductivities, but Cr₂O₃ at 3.4 times.", "The conductivity would be 13% higher without four-phonon scattering, and 5% lower in the relaxation-time approximation.", "Our own correction for the longest sound waves, which phono3py's mesh samples poorly, gives 8% of the conductivity.", "By the fitted force constants, the lowest optical mode at Γ is 58 cm⁻¹, moving the atoms mostly perpendicular to c, with 36% of its kinetic energy on Se (18% on Se1 and 18% on Se2), 25% on Sr (14% on Sr1 and 10% on Sr2), 20% on Zn and 15% on Co; and the lowest mode of the waves that double the cell, at A, is 34 cm⁻¹, moving the atoms mostly perpendicular to c, with 34% of its kinetic energy on Sr (31% on Sr2), 32% on Se (30% on Se2) and 28% on Zn. Under 40 cm⁻¹ the fit can be off by tens of cm⁻¹, and can hide a weak instability. A mode can be low because its atoms are heavy, so these shares needn't show which atom is held most loosely.", "A separate calculation of its harmonic spectrum, by frozen waves, found no imaginary mode at its own wavevectors.", "The remaining notes are on the crystal's structure and ground state.", "A non-collinear magnetic order, of which none was calculated, is likely to be lower.", "In its magnetic order, a distortion shifts atoms by up to 0.01 Å, which is averaged out in the structure that is given.", "Without a U, the gap in r²SCAN of a compound with moments on an open d shell can be several times too narrow."]}, "run_times": {"this_property": ["Drawing of randomly displaced supercells: 2 s on 4 vCPUs (AMD EPYC).", "r²SCAN single point, 48 runs (spin-polarised): from 44 s (96 atoms, 3 k-points) to 6.2 min (160 atoms, 2×2×2 k-mesh) on 16 vCPUs (AMD EPYC), summing to 94 min.", "PBEsol+U single point, 2 runs (32 atoms, 18 k-points, spin-polarised): 47 to 63 s each on 4 vCPUs (AMD EPYC).", "PBEsol+U single point (32 atoms, 60 k-points, spin-polarised): 52 s on 16 vCPUs (AMD EPYC).", "PBEsol+U search for the lowest filling of the orbitals (32 atoms, 9 k-points, spin-polarised, light settings): 50 s on 16 vCPUs (AMD EPYC).", "PBEsol+U relaxation (32 atoms, 18 k-points, spin-polarised, 6 steps): 54 s on 16 vCPUs (AMD EPYC).", "PBEsol+U single point with band energies, 2 runs (32 atoms, 60 k-points, spin-polarised): 55 s (bands at 12 k-points) and 94 s (bands at 48 k-points) on 16 vCPUs (AMD EPYC).", "PBEsol+U DFPT permittivity and Born charges with their ground state (32 atoms, 24 k-points, 80-point k-mesh for the density and further k-points of its own for the field's response, spin-polarised): 5.7 min on 32 vCPUs (AMD EPYC).", "phono3py and FourPhonon, phonon Boltzmann transport with three-phonon scattering and randomly sampled four-phonon processes, after a fit of force constants to given forces (8 atoms, 1,445 three-phonon q-points): 5.2 min on 16 vCPUs (AMD EPYC).", "Together these used 31 vCPU-hours."]}}